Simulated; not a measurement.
{"material": "amorphous Ta₆₇Zn₃₃ oxide", "family": "optical oxide films and glasses", "design": {"base": "Ta", "second": "Zn", "second_percent": 33, "third": null, "third_percent": 0, "fourth": null, "fourth_percent": 0}, "nominal_atomic_percent": {"O": 66.72, "Ta": 22.3, "Zn": 10.98}, "method": "One cell of this glass, which learned potentials quenched from the melt and DFT then relaxed. One cell's values scatter about the glass's. Springs kept the hot anions from pairing. So fast a quench leaves more disorder than a real glass has, and the composition may really crystallise or unmix. VASP then calculated the cells in r²SCAN+rVV10 at one k-point, without spin. A cell counts as relaxed if no force is over 0.15 eV/Å. A learned potential proposes how the ions follow a strain or a field, and directions in which it slides are pinned. That can leave one cell's modulus a fifth too high. The moduli are Voigt's averages, an upper bound. Neighbours are counted within 1.32 times the cation's usual distance to its three nearest anions, and their means are over the cations. The mean bond length averages each kind of bond's median. The formation energy is from the elements' crystals and molecules, whose runs had their own cutoff and k-meshes, with no correction. The electrons' responses are plain r²SCAN's. The spectrum is of independent electrons on a finer mesh, with the empty bands raised by HSE06's shift. Tauc's line is fitted where α is 30,000 to 200,000 per cm, and no gap is given where it ends well below the cells' lowest transitions. The index is at 633 nm, from ε∞ in a finite field, with that spectrum's dispersion.", "check_against_measurements": {"summary": "Against measurements on dense films and bulk glasses of oxides and oxynitrides, this method's mean error, and its root-mean-square error in a change, were: density 1% low and 5% (45 cases); Young's modulus 18% low and 21% (29 cases); index 1% high and 3% (34 cases); dielectric constant κ 3% low and 37% (76 cases); Tauc gap 13% low and 23% (31 cases, and 1 with no value). Over amorphous materials of all sorts, they were 1% high and 2% for 50 bond lengths, and 1% high and 13% for 53 coordination numbers. No formation energy or thermal conductivity was compared.", "properties": {"density": {"bar": "met", "least_change_taken_as_resolved": "12%"}, "Young's modulus": {"bar": "missed, with an error in a change of 21% (23% among films), against a bar of 11% and 64% for predicting no change", "least_change_taken_as_resolved": "26%"}, "refractive index": {"bar": "missed, with an error in a change of 4.1% among films, against a bar of 3.5% and 19% for predicting no change", "least_change_taken_as_resolved": "7%"}, "dielectric constant κ": {"bar": "missed, with an error in a change of 37% (45% among films), against a bar of 15% and 90% for predicting no change", "least_change_taken_as_resolved": "57%"}, "Tauc gap": {"bar": "missed, with an error in a change of 23%, against a bar of 9% and 39% for predicting no change", "least_change_taken_as_resolved": "26%"}, "mean bond length": {"bar": "missed, with an error in a change of 2.7% among films, against a bar of 2% and 22% for predicting no change", "least_change_taken_as_resolved": "4%"}, "mean coordination number": {"bar": "missed, with an error in a change of 13% (15% among films), against a bar of 10% and 69% for predicting no change", "least_change_taken_as_resolved": "17%"}}}, "atoms_in_the_cell": {"O": 66, "Ta": 22, "Zn": 11}, "density_g_per_cm3": 7.249, "youngs_modulus_gpa": 88.76, "mean_coordination": 5.273, "mean_bond_length_angstrom": 1.979, "formation_energy_ev_per_atom": -2.713, "static_dielectric_constant": 17.068, "refractive_index": 2.069, "tauc_gap_ev": 4.753, "bulk_modulus_gpa": 85.618, "shear_modulus_gpa": 33.438, "electronic_dielectric_constant": 4.118, "hse06_gap_between_levels_at_gamma_ev": 4.733, "failures": [], "structure_from_the_learned_potential": {"cubic_cell_side_angstrom": 10.984, "positions_angstrom": {"O": [[8.998, 4.435, 1.7], [9.453, 7.643, 5.209], [4.626, 2.221, 10.854], [0.823, 2.875, 5.988], [5.624, 2.113, 8.234], [10.651, 3.891, 3.722], [0.943, 5.658, 1.111], [10.027, 3.195, 10.495], [2.414, 5.506, 6.332], [9.223, 5.832, 10.326], [4.656, 7.835, 9.065], [0.742, 9.002, 0.236], [5.059, 8.308, 0.774], [4.208, 3.659, 4.621], [5.246, 2.41, 2.805], [5.805, 8.289, 6.289], [6.983, 9.746, 9.452], [7.602, 9.333, 1.353], [8.9, 9.657, 3.708], [6.986, 3.224, 6.457], [6.326, 4.801, 4.182], [0.954, 7.8, 5.769], [7.419, 6.631, 1.673], [0.864, 4.744, 9.225], [3.368, 10.349, 10.672], [2.215, 3.194, 0.213], [2.569, 0.361, 6.394], [4.266, 6.615, 4.409], [1.146, 7.32, 3.426], [9.841, 1.199, 5.159], [0.156, 10.046, 5.504], [9.978, 6.054, 7.804], [8.058, 0.743, 7.24], [4.147, 5.551, 1.348], [9.489, 3.007, 7.847], [7.853, 1.323, 1.458], [7.611, 1.415, 9.846], [3.191, 8.693, 5.362], [6.245, 6.023, 10.322], [2.602, 7.083, 10.7], [10.971, 0.536, 7.892], [9.77, 7.408, 2.663], [7.722, 4.195, 9.082], [2.832, 8.825, 2.087], [4.788, 10.37, 3.337], [3.298, 0.758, 1.707], [3.267, 3.089, 6.994], [1.883, 9.073, 8.115], [7.389, 7.497, 8.195], [5.829, 0.104, 0.733], [0.357, 9.861, 2.825], [10.415, 1.352, 2.45], [1.051, 0.847, 0.161], [7.464, 1.847, 4.097], [2.181, 5.08, 3.903], [6.713, 3.739, 0.718], [2.057, 2.164, 3.944], [6.618, 7.792, 3.98], [9.47, 10.627, 0.149], [3.694, 5.133, 9.653], [4.89, 10.437, 7.704], [7.752, 6.101, 6.098], [5.308, 5.617, 6.956], [4.983, 1.428, 5.554], [2.847, 1.379, 8.856], [9.331, 9.212, 7.329]], "Ta": [[0.109, 2.201, 4.108], [9.896, 4.39, 9.13], [2.44, 3.735, 5.3], [4.151, 9.89, 1.524], [8.949, 7.323, 7.025], [7.632, 2.419, 8.159], [4.267, 1.237, 7.373], [2.913, 1.352, 10.833], [7.563, 10.767, 10.907], [7.986, 8.175, 2.717], [6.176, 2.868, 4.82], [2.387, 6.79, 4.862], [9.713, 0.002, 6.73], [0.104, 10.527, 1.054], [6.001, 2.098, 1.153], [6.079, 6.329, 5.324], [10.74, 8.531, 4.131], [4.563, 6.701, 10.913], [7.829, 5.294, 0.466], [2.007, 4.956, 10.668], [5.866, 8.823, 8.162], [1.858, 9.587, 6.408]], "Zn": [[5.05, 9.151, 4.725], [1.51, 7.549, 1.432], [6.604, 5.629, 8.414], [4.353, 4.936, 3.103], [1.363, 1.809, 7.546], [9.418, 2.574, 1.194], [2.279, 8.896, 9.929], [3.713, 4.883, 7.786], [8.588, 0.546, 3.288], [10.52, 5.39, 2.421], [3.807, 1.176, 3.611]]}}, "structure_relaxed_by_dft": {"cubic_cell_side_angstrom": 10.966, "positions_angstrom": {"O": [[8.984, 4.431, 1.679], [9.394, 7.562, 5.117], [4.651, 2.212, 10.817], [0.782, 2.833, 5.963], [5.596, 2.139, 8.207], [10.589, 3.856, 3.695], [0.937, 5.661, 1.1], [10.037, 3.193, 10.466], [2.383, 5.511, 6.351], [9.251, 5.825, 10.272], [4.665, 7.829, 9.073], [0.742, 9.008, 0.253], [5.088, 8.293, 0.811], [4.197, 3.714, 4.699], [5.181, 2.536, 2.787], [5.804, 8.24, 6.275], [6.968, 9.728, 9.457], [7.632, 9.345, 1.374], [8.881, 9.631, 3.739], [6.984, 3.222, 6.436], [6.335, 4.793, 4.149], [0.913, 7.807, 5.769], [7.42, 6.637, 1.628], [0.915, 4.693, 9.182], [3.392, 10.335, 10.691], [2.236, 3.191, 0.253], [2.568, 0.377, 6.374], [4.236, 6.573, 4.402], [1.141, 7.31, 3.421], [9.764, 1.184, 5.111], [0.172, 10.059, 5.47], [10.009, 6.008, 7.738], [8.031, 0.733, 7.257], [4.128, 5.537, 1.357], [9.471, 2.986, 7.824], [7.856, 1.338, 1.447], [7.542, 1.434, 9.846], [3.176, 8.671, 5.369], [6.244, 6.016, 10.289], [2.616, 7.081, 10.693], [10.96, 0.503, 7.855], [9.774, 7.404, 2.615], [7.728, 4.196, 9.067], [2.84, 8.813, 2.121], [4.803, 10.375, 3.357], [3.309, 0.77, 1.731], [3.199, 3.073, 7.03], [1.901, 9.055, 8.12], [7.41, 7.485, 8.18], [5.828, 0.116, 0.785], [0.353, 9.827, 2.818], [10.423, 1.314, 2.415], [1.058, 0.85, 0.147], [7.382, 1.802, 4.057], [2.084, 5.066, 3.945], [6.713, 3.742, 0.695], [2.058, 2.191, 3.934], [6.593, 7.75, 3.961], [9.467, 10.632, 0.081], [3.705, 5.136, 9.658], [4.906, 10.415, 7.673], [7.719, 6.046, 6.107], [5.272, 5.602, 6.941], [4.941, 1.451, 5.539], [2.855, 1.339, 8.867], [9.294, 9.176, 7.224]], "Ta": [[0.099, 2.184, 4.097], [9.919, 4.379, 9.079], [2.406, 3.73, 5.316], [4.172, 9.869, 1.546], [8.947, 7.267, 6.966], [7.597, 2.416, 8.151], [4.24, 1.221, 7.37], [2.926, 1.364, 10.846], [7.557, 10.759, 10.906], [7.99, 8.142, 2.718], [6.152, 2.879, 4.808], [2.363, 6.776, 4.866], [9.679, 0.003, 6.693], [0.085, 10.545, 1.056], [5.998, 2.114, 1.165], [6.04, 6.322, 5.313], [10.726, 8.526, 4.137], [4.571, 6.695, 10.909], [7.838, 5.29, 0.42], [2.02, 4.953, 10.662], [5.884, 8.801, 8.155], [1.851, 9.58, 6.413]], "Zn": [[5.041, 9.115, 4.715], [1.503, 7.556, 1.432], [6.592, 5.62, 8.38], [4.423, 4.839, 3.063], [1.352, 1.82, 7.57], [9.426, 2.575, 1.184], [2.272, 8.909, 9.935], [3.676, 4.882, 7.788], [8.56, 0.528, 3.295], [10.495, 5.397, 2.427], [3.803, 1.187, 3.642]]}}, "run_times": ["melt and quench on the learned potential PET-MAD-S 1.6 (with VASP's single points, to correct its pressure), 6 runs (97 to 99 atoms): 3,902 to 11,885 s each on 4 vCPUs (AMD EPYC, Intel Xeon).", "r²SCAN+rVV10 relaxation in VASP, 6 runs (97 to 99 atoms): 878 to 3,043 s each on 16 vCPUs (AMD EPYC, Intel Xeon).", "r²SCAN response to a field in VASP, 4 runs (99 atoms): 1,173 to 2,442 s each on 16 vCPUs (AMD EPYC, Intel Xeon).", "r²SCAN+rVV10 force constants in VASP, 4 runs (99 atoms): 1,063 to 2,171 s each on 16 vCPUs (AMD EPYC, Intel Xeon).", "r²SCAN+rVV10 elastic constants in VASP, 6 runs (97 to 99 atoms): 1,846 to 2,845 s each on 16 vCPUs (AMD EPYC, Intel Xeon).", "HSE06 levels in VASP, 4 runs (99 atoms): 277 to 357 s each on 16 vCPUs (AMD EPYC).", "r²SCAN optical spectrum in VASP, 4 runs (99 atoms): 881 to 1,334 s each on 16 vCPUs (AMD EPYC, Intel Xeon)."]}